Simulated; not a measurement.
{"formula": "BaScGa", "space_group": "P4/nmm", "property": "Bader charges", "method": {"name": "r²SCAN, with Bader's analysis of the density", "program": "our DFT code", "known_error": "In our tests on over 100 crystals, our DFT code's and VASP's mean charges of an element differed by 0.01 e in the median, and by about 0.3 e at most, in perchlorates, where our DFT code's match a calculation with all the electrons."}, "notes": ["A Bader charge is not an oxidation state: in a salt it's usually smaller, and in an alloy it also counts how the atoms share the space.", "Our own script averages the atoms' charges, and gives any maximum of the density on a bond between two like atoms of a non-metal or metalloid to those atoms.", "Electrons between the atoms, as in an electride, count as an atom's unless the density has a maximum there."], "structure": {"origin_choice": 2, "cell": {"a": 4.952, "c": 7.557}, "sites": [["Ba", "2c", 0.25, 0.25, 0.3641], ["Sc", "2a", 0.75, 0.25, 0], ["Ga", "2c", 0.25, 0.25, 0.8176]], "relaxed_in": "r²SCAN", "starting_structure": "a calculated one from the Alexandria database"}, "values": {"mean_charges_e": {"Ba": 1.05, "Sc": 1.38, "Ga": -2.43}, "mean_basin_volumes_Å3": {"Ba": 33.1, "Sc": 14.7, "Ga": 44.9}}, "ground_state": {"method": "r²SCAN", "program": "our DFT code", "energy_above_hull_meV_per_atom": 14, "magnetic_order": "none"}, "run_times": {"this_property": ["Our DFT code, r²SCAN single point with Bader charges (6 atoms, 490 k-points): 13 s on 4 vCPUs (AMD EPYC)."]}}